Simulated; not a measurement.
{"formula": "CaPbO3", "space_group": "Pnma", "property": "refractive index and optical absorption", "method": {"name": "r²SCAN by independent particles, moved to HSE06's gap, without excitons, local fields, phonons or spin–orbit coupling", "program": "dft", "known_error": "In our tests on 54 crystals with direct gaps over 1.2 eV, it missed the refractive index measured below the gap by 3% on average, while Abbe numbers were about a quarter too high, and absorption near the edge was often only half the measured."}, "notes": ["If p, d or f levels of Pb form a band edge, spin–orbit coupling mixes them, which can brighten a weak or forbidden transition, though not one that parity forbids, and can shrink the spread between polarisations.", "The onsets share the error of HSE06's gap. In our tests on 150 semiconductors to which it gave 1 to 4 eV, HSE06 missed the measured gap by 0.3 eV on average, and was up to about 1 eV too narrow in ionic ones.", "The remaining notes are on the crystal's structure and ground state.", "A real form can lie above another if it is made at high pressure or temperature. DFT can also misrank two forms, as r²SCAN puts rutile above anatase, and hcp Co above bcc.", "The gap in r²SCAN is typically 20 to 30% too narrow, by our tests."], "caution": "Some of these results are doubtful; see the notes after them.", "structure": {"cell": {"a": 5.91, "b": 8.172, "c": 5.664}, "sites": [["Ca", "4c", 0.0607, 0.25, 0.4819], ["Pb", "4a", 0, 0, 0], ["O", "4c", 0.4406, 0.25, 0.6267], ["O", "8d", 0.1953, 0.5666, 0.6904]], "relaxed_in": "r²SCAN", "starting_structure": "a calculated one from the Materials Project"}, "values": {"refractive_index_at_long_wavelengths": 2.27, "electronic_permittivity": 5.17, "refractive_index_at_589_nm": 2.62, "refractive_index_at_589_nm_by_polarisation": {"along a": 2.56, "along b": 2.76, "along c": 2.52}, "birefringence_at_long_wavelengths": 0.011, "birefringence_at_589_nm": 0.237, "abbe_number": null, "onset_of_direct_absorption_at_1_per_μm_eV": 2.1, "onset_above_band_gap_eV": 0.39, "onset_of_direct_absorption_at_10_per_μm_eV": 2.62, "direct_absorption_at_589_nm_per_μm": 1.1, "efficiency_of_an_ideal_solar_cell_0.5_μm_thick_by_direct_absorption_percent": 16.2}, "ground_state": {"method": "r²SCAN", "program": "dft", "energy_above_hull_meV_per_atom": 17, "magnetic_order": "none"}, "notes_on_the_results": {"notes": ["Every transition is moved up by 0.49 eV, which makes the least direct gap 1.71 eV, as in HSE06. That is also its band gap.", "The transition across r²SCAN's least direct gap, at Γ, is forbidden or nearly so: its Kane energy 2|p|²/m is under 0.01 eV. The first transition at that point whose mean Kane energy is 1 eV or more lies 0.36 eV higher.", "Direct absorption that is under 1 per μm, but can still matter in a thick piece, begins at the least direct gap of 1.71 eV.", "Some polarisation reaches 1 per μm at 2.07 eV, and at 2.31 eV all of them do, a spread of 0.24 eV. By axis, it is first reached at 2.23 eV along a, 2.07 eV along b and 2.31 eV along c.", "Up to 9 eV, the mean ε₂, smoothed, has peaks of 4.1 at 4.8 eV and 4.9 at 8.1 eV.", "Light of 589 nm lies above the direct gap, so the index there is the real part of a complex one, which we haven't tested and which can change fast with the wavelength. The mean index rises by 0.1314 from 656 to 486 nm, for an Abbe number of 12.3, which doesn't count, since the crystal absorbs at or near those wavelengths.", "Sunlight (AM1.5G) offers 22.1 mA/cm² above the band gap of 1.71 eV, of which a film 500 nm thick on a mirror, with no reflection at its front, absorbs 12.6. With only the radiative loss of a perfect absorber with that gap, a film's efficiency would be 16.2%.", "The remaining notes are on the crystal's structure and ground state.", "The crystal lies 17 meV per atom above another structure of this formula, one from OQMD in space group R-3."]}, "run_times": {"this_property": ["HSE06 single point with band energies (20 atoms, 64 k-points, bands at 1 k-point): 30 s on 16 vCPUs (AMD EPYC).", "r²SCAN single point with independent-particle optics, 2 runs (20 atoms, 72 k-points): 25 s (1 k-point for the optics, 46 empty bands) and 10 min (80 empty bands) on 4 vCPUs (AMD EPYC).", "Together these used 50 vCPU-minutes."]}}